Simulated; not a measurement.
{"formula": "TlCrAsO6", "space_group": "C2", "property": "orbital make-up of the electronic states", "method": {"name": "r²SCAN, with Löwdin's projections of the states", "program": "our DFT code", "known_error": "In our tests on 61 crystals, our DFT code and VASP agreed within 0.05 eV on a centre and 1 point on a share nine times in ten, but another choice of orbitals often changes a share by 10 to 60% of itself, and typically moves a centre by 0.1 eV, or by 0.3 for an early metal's d and 0.7 for a metal's p."}, "notes": ["Our DFT code projects the states on free atoms' orbitals, made orthogonal by Löwdin's method, and our own script averages over energy, so counts and shares are approximate.", "A shell's centre is the mean energy of the middle 80% of its filled states, over all its element's atoms, and its marks are the means around their 10% and 90% points. Its count includes its share of the bonds, so a formally empty shell has one too.", "What a shell has below the lowest energy that is counted, as in the 2s bands of N, O and F, is left out, so its count can be short.", "Energies are from the valence-band top, and states are counted down to −12 eV, or −17 for Tl 6s and As 4s. A shell may have gaps between its marks, so its centre is a mean and needn't be a level. Weight in a distant band can pull a mark far out, and the centre too.", "The shares of the highest filled and the lowest empty state are means over any states that are degenerate with them. Those within 0.3 eV can differ, since a flatter band nearby can outweigh that state.", "The rest of the states lies in shells that aren't named, such as most elements' outer s, or in no orbital, as between the atoms. Most metals' empty p shells aren't projected on, so their neighbours' counts and shares take in part of that weight.", "These states are calculated without spin–orbit coupling, which would split Tl 6p.", "The remaining notes are on the crystal's structure and ground state.", "r²SCAN can choose the wrong magnetic order, or give one to a crystal that really has none."], "caution": "The crystal's structure or ground state is in some doubt; see the notes after the results.", "structure": {"cell": {"a": 4.994, "b": 8.506, "c": 4.719, "beta": 91.5}, "sites": [["Tl", "2a", 0, 0, 0], ["Cr", "2b", 0, 0.6708, 0.5], ["As", "2b", 0, 0.3283, 0.5], ["O", "4c", 0.1309, 0.4904, 0.713], ["O", "4c", 0.1794, 0.1857, 0.7188], ["O", "4c", 0.1943, 0.8094, 0.7169]], "relaxed_in": "r²SCAN", "starting_structure": "a calculated one from the Alexandria database"}, "values": {"filled_shells": {"Tl 6s": {"electrons_per_atom": 0.8, "centre_eV": -6.4, "lower_mark_eV": -8.5, "upper_mark_eV": -3.1}, "Tl 6p": {"electrons_per_atom": 0.7, "centre_eV": -4.63, "lower_mark_eV": -7.4, "upper_mark_eV": -2.2}, "Cr 3d": {"electrons_per_atom": 3.9, "centre_eV": -3.14, "lower_mark_eV": -6.4, "upper_mark_eV": -0.4}, "As 4s": {"electrons_per_atom": 0.7, "centre_eV": -10.06, "lower_mark_eV": -11.4, "upper_mark_eV": -6.6}, "As 4p": {"electrons_per_atom": 1.1, "centre_eV": -6.32, "lower_mark_eV": -7.7, "upper_mark_eV": -3.9}, "O 2p": {"electrons_per_atom": 4.9, "centre_eV": -3.7, "lower_mark_eV": -7.2, "upper_mark_eV": -1.6}}, "shares_within_0.3_eV_of_the_valence_band_top_percent": {"Cr 3d": 50, "O 2p": 45, "As 4p": 1, "Tl 6s": 1, "the rest": 3}, "shares_within_0.3_eV_of_the_conduction_band_bottom_percent": {"Cr 3d": 58, "O 2p": 33, "Tl 6s": 3, "As 4p": 1, "Tl 6p": 1, "the rest": 3}, "shares_of_the_highest_filled_state_percent": {"O 2p": 49, "Cr 3d": 48, "Tl 6p": 1, "the rest": 2}, "shares_of_the_lowest_empty_state_percent": {"Cr 3d": 57, "O 2p": 30, "Tl 6s": 7, "Tl 6p": 1, "the rest": 5}, "other_spins_edge_below_the_valence_band_top_eV": 1.22, "other_spins_edge_above_the_conduction_band_bottom_eV": 0.38, "top_and_bottom_have_opposite_spins": false}, "ground_state": {"method": "r²SCAN", "program": "our DFT code", "energy_above_hull_meV_per_atom": 35, "magnetic_order": "ferromagnetic", "kind_of_order_is_decided_in_this_method": false}, "notes_on_the_results": {"notes": ["The remaining notes are on the crystal's structure and ground state.", "The magnetic order is undecided, since the lowest states are too close to rank with confidence.", "The gap depends on the order: in r²SCAN and on the same k-points, another state, with opposed spins and no net moment, has a gap that is 0.24 eV wider.", "Without a U, the gap in r²SCAN of a compound with moments on an open d shell can be several times too narrow."]}, "run_times": {"this_property": ["Our DFT code, r²SCAN single point with density of states (9 atoms, 294 k-points, 2,028-point k-mesh for the density of states, spin-polarised): 90 s on 16 vCPUs (Intel Xeon)."]}}